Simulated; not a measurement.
{"formula": "Pt2Ge", "space_group": "P-62m", "property": "relaxed structure and ground state", "method": {"name": "PBE", "program": "dft", "in_general": "The crystal is relaxed with density functional theory in a plane-wave PAW code, using PBE, a GGA functional, with spin. DFT starts from a learned potential's guess (PET-MAD or PET-OMat) where that lies near the starting structure, and from the starting structure too where the guess goes far. A few collinear magnetic orders are tried wherever a moment survives, and the relaxation keeps the starting symmetry unless such an order lowers it. All this is at 0 K, for perfectly ordered crystals, without zero-point energy, spin–orbit coupling, a Hubbard U or long-range dispersion forces."}, "structure": {"cell": {"a": 6.818, "c": 3.544}, "sites": [["Pt", "3f", 0.3771, 0, 0], ["Pt", "3g", 0.7155, 0, 0.5], ["Ge", "1a", 0, 0, 0], ["Ge", "2d", "1/3", "2/3", 0.5]], "relaxed_in": "PBE", "starting_structure": "a calculated one from the Materials Project", "before_relaxation": {"space_group": "P-62m", "cell": {"a": 6.744, "c": 3.541}, "sites": [["Pt", "3f", 0.3782, 0, 0], ["Pt", "3g", 0.7169, 0, 0.5], ["Ge", "1a", 0, 0, 0], ["Ge", "2d", "1/3", "2/3", 0.5]]}}, "values": {"volume_Å3_per_atom": 15.86, "density_g_per_cm3": 16.16, "formation_energy_eV_per_atom": -0.346, "band_gap_eV": 0.0, "magnetic_order": "none"}, "notes_on_the_results": {"notes": ["Relaxed Pt₂Ge: space group P-62m, 9 atoms in the primitive cell, 15.86 Å³ per atom, 16.16 g/cm³", "Neighbours: Pt1 has 5 Ge (1 at 2.57 and 4 at 2.78 Å) and 6 Pt (2 at 2.91 and 4 at 2.92 Å). Pt2 has 4 Ge (2 at 2.46 and 2 at 2.63 Å) and 6 Pt (2 at 2.91 and 4 at 2.92 Å). Ge1 has 9 Pt (3 at 2.57 and 6 at 2.63 Å) [tricapped trigonal prism]. Ge2 has 9 Pt (3 at 2.46 and 6 at 2.78 Å). The shortest Ge–Ge distance is 3.54 Å.", "Formation energy: −0.346 eV per atom, from fcc Pt (space group Fm-3m) and Ge (space group Fd-3m).", "Magnetism: no moments. No lower state came from starting with parallel spins.", "Band gap (PBE): none, so it is a metal. Its electrons could fill whole bands, but these overlap the next by at least 1.31 eV. The density of states at the Fermi level, averaged over about 0.1 eV, is 0.21 per eV per atom."]}, "run_times": {"this_calculation": ["PBE single point, 5 runs (9 atoms): from 11 s (112 k-points, spin-polarised) to 30 s (896 k-points) on 4 vCPUs (Intel Xeon), summing to 84 s.", "PBE relaxation (9 atoms, 396 k-points, 6 steps): 26 s on 4 vCPUs (Intel Xeon).", "PBE single point with band energies (9 atoms, 396 k-points, bands at 158 k-points): 32 s on 4 vCPUs (Intel Xeon).", "Together these used 9.5 vCPU-minutes."]}}